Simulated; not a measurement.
{"formula": "RbAuS", "space_group": "Cmcm", "property": "refractive index and optical absorption", "method": {"name": "r²SCAN+rVV10 by independent particles, moved to HSE06's gap, without excitons, local fields, phonons or spin–orbit coupling", "program": "dft", "known_error": "In our tests on 54 crystals with direct gaps over 1.2 eV, it missed the refractive index measured below the gap by 3% on average, while Abbe numbers were about a quarter too high, and absorption near the edge was often only half the measured."}, "notes": ["If p, d or f levels of Au form a band edge, spin–orbit coupling mixes them, which can brighten a weak or forbidden transition, though not one that parity forbids, and can shrink the spread between polarisations.", "The onsets share the error of HSE06's gap. In our tests on 150 semiconductors to which it gave 1 to 4 eV, HSE06 missed the measured gap by 0.3 eV on average, and was up to about 1 eV too narrow in ionic ones.", "Coordinates of k are in the reciprocal axes of the conventional cell.", "The remaining notes are on the crystal's structure and ground state.", "The gap in r²SCAN+rVV10 is typically 20 to 30% too narrow, by our tests.", "With spin–orbit coupling a gap in r²SCAN+rVV10 is usually too narrow, so it needn't be nearer the real one than the gap without."], "caution": "Some of these results are doubtful; see the notes after them.", "structure": {"cell": {"a": 6.546, "b": 8.118, "c": 6.503}, "sites": [["Rb", "4c", 0, 0.3756, 0.25], ["Au", "4a", 0, 0, 0], ["S", "4c", 0, 0.7962, 0.25]], "relaxed_in": "r²SCAN+rVV10", "starting_structure": "a calculated one from the Alexandria database"}, "values": {"refractive_index_at_long_wavelengths": 2.16, "electronic_permittivity": 4.67, "refractive_index_at_589_nm": 2.27, "refractive_index_at_589_nm_by_polarisation": {"along a": 2.01, "along b": 2.3, "along c": 2.46}, "birefringence_at_long_wavelengths": 0.378, "birefringence_at_589_nm": 0.45, "abbe_number": 14, "onset_of_direct_absorption_at_1_per_μm_eV": 3.43, "onset_above_band_gap_eV": 0.55, "onset_of_direct_absorption_at_10_per_μm_eV": 3.79, "direct_absorption_at_589_nm_per_μm": 0, "efficiency_of_an_ideal_solar_cell_0.5_μm_thick_by_direct_absorption_percent": 1.9}, "ground_state": {"method": "r²SCAN+rVV10", "program": "dft", "energy_above_hull_meV_per_atom": 0, "magnetic_order": "none"}, "notes_on_the_results": {"notes": ["Every transition is moved up by 0.63 eV, which makes the least direct gap 3.15 eV, as in HSE06. The band gap in HSE06 is 2.87 eV, and without phonons nothing is absorbed between the two.", "The transition across r²SCAN+rVV10's least direct gap, at a point near k = (0, 0.11, 0), is weak: its Kane energy 2|p|²/m is 0.35 eV, as a mean over polarisations (1.0 along a, 0.00 along b and 0.00 along c). The first transition at that point whose mean Kane energy is 1 eV or more lies 0.48 eV higher.", "Some polarisation reaches 1 per μm at 3.16 eV, and at 3.45 eV all of them do, a spread of 0.29 eV. By axis, it is first reached at 3.16 eV along a, 3.41 eV along b and 3.45 eV along c. In between, the strongest absorption falls back to 1.3 per μm, at 3.42 eV.", "Up to 10 eV, the mean ε₂, smoothed by 0.1 eV, has peaks of 7.5 at 5.4 eV and 6.4 at 6.6 eV.", "Sunlight (AM1.5G) offers 2.6 mA/cm² above the band gap of 2.87 eV, of which a film 500 nm thick on a mirror, with no reflection at its front, absorbs 0.8 by direct transitions. With only the radiative loss of a perfect absorber with that gap, a film's efficiency would be 1.9%.", "Spin–orbit coupling, which is left out, narrows the least direct gap by 0.15 eV, and may move the onsets by as much.", "The remaining notes are on the crystal's structure and ground state.", "The crystal's relaxation moved far from the starting structure.", "Learned potentials relaxed some other structures of this formula and put them higher, and DFT didn't calculate them, so one may still be lower."]}, "run_times": {"this_property": ["HSE06 single point with band energies (6 atoms, 64 k-points, bands at 2 k-points): 20 s on 16 vCPUs (Intel Xeon).", "r²SCAN+rVV10 single point with independent-particle optics (6 atoms, 108 k-points, 66 bands, k·p interpolation between the k-points): 42 s on 4 vCPUs (Intel Xeon).", "r²SCAN+rVV10 single point with independent-particle optics (6 atoms, 108 k-points, 1 k-point for the optics, 14 empty bands): 18 s on 4 vCPUs (Intel Xeon).", "Together these used 9.3 vCPU-minutes."]}}